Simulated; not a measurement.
{"formula": "Pd3V2S8", "space_group": "P-3m1", "property": "Seebeck coefficient against doping and temperature", "of": {"carriers": "electrons"}, "method": {"name": "Boltzmann equation at a constant relaxation time, on HSE06's bands with spin–orbit coupling, as our own script fitted them to its levels and r²SCAN's", "program": "The DFT code and BoltzTraP2 26.3.1", "known_error": "In our only tests with gaps over 1 eV in r²SCAN, on three oxides and TiCoSb, whose gaps reach 2.2 eV, it fell short of all 14 measured coefficients, typically by a third."}, "notes": ["BoltzTraP2 interpolated the bands from 112 k-points that symmetry leaves distinct, and misses further points near the edges by about 3 meV.", "Each mass is that of one parabolic band with as many electrons and the same conductivity or Seebeck coefficient.", "The values without an axis are for grains of all orientations side by side.", "While one sign of carrier conducts, the coefficient depends on how the relaxation time changes with energy, and not on its length. The second set of values has scattering in proportion to the density of states, which in doped crystals missed measurements by more, nearly always falling short, and sometimes had the wrong sign.", "The highest power factor is sought among the dopings of 10¹⁷ to 10²¹ per cm³ that give the coefficient the carriers' own sign, and leave the Fermi level within 0.5 eV of the gap.", "Doping only moves the Fermi level in the static crystal's bands, which is crude at 10²¹ per cm³. Phonon drag and polarons are left out, and whether the crystal can be so doped or so heated isn't calculated."], "caution": "Some of these results are doubtful; see the notes after them.", "values": {"net_doping_per_cm3": [1e+18, 1e+19, 1e+20, 1e+21], "seebeck_coefficient_microvolt_per_K": {"300 K": [-553, -356, -174, -46], "600 K": [-646, -448, -255, -84], "900 K": [-694, -496, -300, -117]}, "seebeck_coefficient_with_scattering_by_density_of_states_microvolt_per_K": {"300 K": [-489, -294, -117, -35], "600 K": [-589, -391, -202, -55], "900 K": [-643, -445, -251, -75]}, "seebeck_coefficient_by_axis_microvolt_per_K": {"a": {"300 K": [-554, -358, -175, -45], "600 K": [-646, -449, -255, -83], "900 K": [-695, -497, -300, -119]}, "c": {"300 K": [-551, -354, -173, -46], "600 K": [-646, -448, -255, -85], "900 K": [-694, -496, -299, -116]}}, "conductivity_over_relaxation_time_1e18_per_ohm_m_s": {"300 K": [0.029, 0.29, 2.7, 21], "600 K": [0.025, 0.25, 2.4, 19], "900 K": [0.021, 0.21, 2.1, 17]}, "conductivity_over_relaxation_time_by_axis_1e18_per_ohm_m_s": {"a": {"300 K": [0.022, 0.22, 2.1, 16], "600 K": [0.019, 0.19, 1.9, 15], "900 K": [0.017, 0.17, 1.6, 14]}, "c": {"300 K": [0.042, 0.42, 4.0, 30], "600 K": [0.036, 0.35, 3.4, 28], "900 K": [0.031, 0.31, 3.0, 25]}}, "undoped_seebeck_coefficient_microvolt_per_K": {"900 K": -166}, "undoped_seebeck_coefficient_with_scattering_by_density_of_states_microvolt_per_K": {"900 K": -583}, "undoped_seebeck_coefficient_by_axis_microvolt_per_K": {"a": {"900 K": -363}, "c": {"900 K": -1}}, "undoped_conductivity_over_relaxation_time_1e18_per_ohm_m_s": {"900 K": 0.00031}, "undoped_conductivity_over_relaxation_time_by_axis_1e18_per_ohm_m_s": {"a": {"900 K": 0.00021}, "c": {"900 K": 0.0005}}, "undoped_carriers_of_each_sign_per_cm3": {"900 K": 8500000000000000.0}, "fermi_level_above_the_conduction_band_bottom_eV": {"300 K": [-0.1, -0.04, 0.03, 0.19], "600 K": [-0.26, -0.14, -0.02, 0.18], "900 K": [-0.45, -0.27, -0.08, 0.16]}, "conductivity_mass_in_electron_masses": {"300 K": [0.97, 0.98, 1.0, 1.3], "600 K": [1.1, 1.1, 1.2, 1.5], "900 K": [1.3, 1.3, 1.4, 1.6]}, "seebeck_mass_in_electron_masses": {"300 K": [1.6, 1.6, 1.6, 1.5], "600 K": [1.6, 1.6, 1.6, 1.5], "900 K": [1.6, 1.6, 1.6, 1.5]}, "highest_power_factor_over_relaxation_time_1e10_W_per_m_K2_s": {"300 K": 8.7, "600 K": 19, "900 K": 27}, "doping_at_that_power_factor_per_cm3": {"300 K": 2e+20, "600 K": 3e+20, "900 K": 5e+20}, "seebeck_coefficient_at_that_power_factor_microvolt_per_K": {"300 K": -131, "600 K": -162, "900 K": -172}, "gap_of_these_bands_eV": 1.71}, "structure": {"cell": {"a": 7.235, "c": 6.352}, "sites": [["Pd", "3e", 0.5, 0, 0], ["V", "2d", "1/3", "2/3", 0.3119], ["S", "2d", "1/3", "2/3", 0.6331], ["S", "6i", 0.1716, 0.8284, 0.1852]], "relaxed_in": "r²SCAN+rVV10", "starting_structure": "a calculated one from the Open Quantum Materials Database"}, "ground_state": {"method": "r²SCAN+rVV10", "program": "dft", "energy_above_hull_meV_per_atom": 53, "magnetic_order": "none"}, "notes_on_the_results": {"notes": ["The bands are r²SCAN's, corrected by a fit to HSE06's own levels at 48 k-points. Near the edges the fit misses a point that is left out of it by about 9 meV, on average.", "The bands have a gap of 1.71 eV, against a gap of 1.03 eV in r²SCAN with spin–orbit coupling.", "Within 0.3 eV of their bottom, the conduction bands have minima at K (2 valleys). Valleys with a barrier of under 15 meV between them count as one.", "The undoped values hang on the gap, and the coefficient above all on the assumption that electrons and holes have the same relaxation time. At 900 K they hold only for a perfect crystal, since a real one's defects can outnumber so few carriers. At 900 K the coefficient can be tens of μV/K off, since the sums count no state over 18 kT from the Fermi level. At 300 and 600 K the gap is too wide for the sums to give them.", "The remaining notes are on the crystal's structure and ground state.", "At its size, the gap in r²SCAN+rVV10 is typically 20 to 40% too narrow, by our tests, and can be under half the real one."]}, "run_times": {"this_property": ["r²SCAN single point, 2 runs (13 atoms): 8 s (48 k-points) and 12 s (150 k-points) on 4 vCPUs (AMD EPYC).", "r²SCAN single point with band energies, 3 runs (13 atoms, 48 k-points): from 15 s (bands at 15 k-points) to 17 s (bands at 41 k-points) on 4 vCPUs (AMD EPYC), summing to 48 s.", "r²SCAN+SOC single point with band energies, 5 runs (13 atoms, 48 k-points): from 8 s (bands at 6 k-points) to 34 s (bands at 62 k-points) on 16 vCPUs (AMD EPYC), summing to 97 s.", "Gaussian-process model of a hybrid's correction to the bands, 4 runs: 1 to 2 s each on 4 vCPUs (Intel Xeon), summing to 5 s.", "HSE06+SOC single point with band energies, 3 runs (13 atoms, 18 k-points, light settings): from 2.2 min (bands at 12 k-points) to 3.2 min (bands at 18 k-points) on 16 vCPUs (AMD EPYC), summing to 8.0 min.", "BoltzTraP2, band interpolation and Boltzmann transport (13 atoms, 12 bands, 112 irreducible k-points): 3 s on 4 vCPUs (Intel Xeon).", "BoltzTraP2, band interpolation and search for valleys (13 atoms, 12 bands, 112 irreducible k-points): 2 s on 4 vCPUs (Intel Xeon).", "Together these used 2.7 vCPU-hours."]}}